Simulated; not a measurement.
{"film": "amorphous silicon oxycarbide with 9% C and no H", "gas": "CH₃OH", "bond": "Si–O", "reaction": "Si–O + CH₃OH → Si–OCH₃ + H–O", "method": "Plane-wave PAW DFT in VASP 6.6.1, at Γ, in fixed periodic cells with one molecule and no spin. The learned potential PET-MAD, with D3(BJ), proposed paths from each bond's roomiest sides, chose the bonds that DFT repeats, and chose the optimiser's steps. r²SCAN+rVV10 converged every minimum and saddle on its own forces at 400 eV, and relaxed down both sides of each saddle. Vibrations, and the energies that an outcome or a doubt quotes, are also at those settings. The other energies are single points at those structures, at 600 eV and with harder PAW datasets for most non-metals, in r²SCAN+rVV10, r²SCAN, rev-vdW-DF2 and PBE0-D3(BJ), of which the last three may prefer other structures. The top and the products were also tried as a triplet and with opposed spins, in r²SCAN+rVV10.", "cells": "The film is modelled by 5 periodic cells, with no surface, which were chosen from 12 for a low energy and a wide gap. Each was built from chosen groups, with no dangling bond, by Wooten, Winer and Weaire's bond switching on our own rough springs, at a chosen 2.3 g/cm³, so its chemistry is assumed, and a deposited film has more defects. The learned potential PET-MAD-S 1.6 then relaxed each, with or without a brief anneal, and kept whichever of 50 or more local disturbances lowered it, and r²SCAN+rVV10 relaxed it to zero stress. This record uses 3 of them, with their atoms relaxed again in VASP.", "atoms_in_a_cell": {"Si": 42, "C": 10, "O": 64}, "check_against_measurements": "These reactions missed our check against the literature, which is thin, and covers only H₂O and H₂ at Si–O, Ge–O, Si–Si and Si–N. With zero-point energies, r²SCAN+rVV10's lowest energies of reaction were 0.5 to 1.6 eV under four measured enthalpies, in silica, a sodium silicate and amorphous silicon, with one sign right. That mean error of 1.1 eV, or 530% of their size, misses both our first mark of 35% and the looser 0.3 eV that replaced it. Looking afterwards, we found each measured value between our lowest and typical ones, so these quickly made cells' most strained bonds are probably weaker than those that such measurements see. Only two of three measured orders were right, as H₂ came out harder to free from silicon than from its nitride. Two barriers met their mark of 25% on average, which says little: H₂'s release from silicon was 36% too high, and SiO₂'s typical barrier for H₂O matched a value that a model only extrapolates from the growth of cracks.", "known_errors": "In 14 such reactions of small molecules, all four functionals put the top too low against CCSD(T), by 0.16 to 0.23 eV on average (12 to 18%). So their agreement doesn't bound the error, and a rate may be 10³ to 10⁴ times too high at 25 °C, though tunnelling would raise the true one. Their energies of reaction were 0.03 to 0.05 eV off (4 to 8%). At 26 bonds in films, none of them a sulphide or selenide, our second DFT code agreed in r²SCAN+rVV10 to about 0.01 eV (1 to 2%). So did a 2×2×2 mesh, but for In₂O₃ and silicon's Si–Si, where it was 0.05 to 0.08 eV higher (3 to 13%). The search can miss the molecule's lowest pose near a bond, which leaves a barrier too low. The rest is by the learned potential. In a cell twice as wide, tops moved by 0.05 eV on average (3%) and products by 0.08 eV (13%), mostly down. The choice of random bonds leaves a typical value unsure by about 0.2 eV (11% of a top, and 27% of an energy of reaction), and a lowest value depends on these cells' few most strained bonds. In eight cases of silicon's compounds with no metal, a search with twice the effort moved no lowest or median top or energy of reaction by over 0.07 eV (7% of their mean size).", "definitions": "The molecule H–Y splits across one of the film's bonds M–X, to give M–Y and X–H. Here M is Si, X is O, and Y is the molecule's O. Energies over the free gas include the strain of making room in a cell of fixed volume, which a surface would spare, and which can outweigh the bonds' own energies in a dense film or for a large molecule. The molecule reacts alone, inside the film. A second molecule, a surface, a charge or a radical can lower the barrier greatly. Other reactions, as where H goes to an atom that isn't bonded to M, weren't searched, and may be easier or end lower. These products too may lie lower once they have moved further apart. The top is the path's highest saddle, and the barrier counts from the lowest minimum found before it, which is usually the intact molecule near the bond or bound to M. Its way through the film to that minimum isn't included, and may be the slower step. The potential also proposed other forms of the molecule and of the products near the path's two ends, and the ways between those and the path weren't followed. The energy of reaction is that of the products' lowest form found. Where the film relaxed lower once the gas was taken away, energies count from that. Rates are for one bond, by harmonic transition-state theory, with no tunnelling or back reaction. Only the molecule, M, X and X's own H vibrate, none more softly than 60 cm⁻¹. A prefactor goes with the barrier as given, and so holds the zero-point term. The rate at 1 bar is the rate once there times the chance that a molecule is there, in equilibrium with an ideal gas, and free energies have each gas at 1 bar. The film needn't last at these temperatures.", "search": "The cells have 384 such bonds. The potential searched 24 at random, and 24 more whose tops or products were their cell's lowest in a quicker look at the rest. At the random ones it found a saddle at 22, other bonds reacting too or instead at 1 and products that didn't last at 1. Those counts aren't DFT's. At each bond with a barrier the potential then tried eight more poses of the intact molecule, and any in which the film had moved far or settled was passed over. DFT relaxed the lowest if it looked likely to add at least 0.08 eV and a tenth to the barrier, beyond any lasting change of the film at the path's start. ", "summary_eV": {"the lowest top over the free gas": {"r²SCAN+rVV10": -0.49, "r²SCAN": -0.19, "rev-vdW-DF2": -0.35, "PBE0-D3(BJ)": -0.47}, "the barrier at the bond with the lowest top": {"r²SCAN+rVV10": 0.66, "r²SCAN": 0.62, "rev-vdW-DF2": 0.71, "PBE0-D3(BJ)": 0.59}, "the lowest energy of reaction": {"r²SCAN+rVV10": -1.79, "r²SCAN": -1.44, "rev-vdW-DF2": -1.41, "PBE0-D3(BJ)": -1.84}, "a typical top over the free gas": {"r²SCAN+rVV10": 1.62, "r²SCAN": 2.03, "rev-vdW-DF2": 1.72, "PBE0-D3(BJ)": 1.68, "note": "It's over 3 bonds."}, "a typical barrier": {"r²SCAN+rVV10": 2.4, "r²SCAN": 2.44, "rev-vdW-DF2": 2.42, "PBE0-D3(BJ)": 2.39, "note": "It's over 3 bonds."}, "a typical energy of reaction": {"r²SCAN+rVV10": 0.6, "r²SCAN": 1.0, "rev-vdW-DF2": 0.86, "PBE0-D3(BJ)": 0.59, "note": "It's over 3 bonds."}}, "methods_agree_on": {"the sign of the lowest energy of reaction": true, "the sign of a typical energy of reaction": true, "the order of the bonds' tops": true, "the order of their energies of reaction": false}, "bonds": [{"cell": 1, "atoms_M_and_X": [1, 71], "chosen_for": "low products", "outcome": "The path has one saddle.", "over_the_free_gas_and_the_bare_film_eV": {"before the top": {"r²SCAN+rVV10": -0.65, "r²SCAN": -0.26, "rev-vdW-DF2": -0.58, "PBE0-D3(BJ)": -0.56}, "top": {"r²SCAN+rVV10": -0.39, "r²SCAN": -0.01, "rev-vdW-DF2": -0.26, "PBE0-D3(BJ)": -0.32}, "products": {"r²SCAN+rVV10": -1.79, "r²SCAN": -1.44, "rev-vdW-DF2": -1.41, "PBE0-D3(BJ)": -1.84}}, "barrier_eV": {"r²SCAN+rVV10": 0.26, "r²SCAN": 0.25, "rev-vdW-DF2": 0.31, "PBE0-D3(BJ)": 0.24}, "r²SCAN+rVV10": {"zero-point_energies_to_add_eV": {"before the top": 0.08, "top": 0.01, "products": 0.07}, "top's_imaginary_wavenumber_with_the_rest_of_the_film_held_per_cm": 217, "bare_film": {"M's_neighbours_Å": "O 1.64, O 1.64, O 1.68, C 1.89", "X's_neighbours_Å": "Si 1.68, Si 1.70", "angles_at_X_from_M_degrees": [125], "distances_Å": {"M–X": 1.68}, "Bader_charges": {"M": 3.14, "X": -1.61}, "gap_at_Γ_eV": {"r²SCAN+rVV10": 5.45, "PBE0-D3(BJ)": 7.16}}, "before the top": {"distances_Å": {"M–X": 1.77, "M–Y": 1.97, "Y–H": 0.98, "X–H": 2.4}, "Bader_charges": {"M": 3.13, "X": -1.62, "Y": -1.26, "H": 0.66}, "Y's_neighbours_Å": "H 0.98, C 1.47, Si 1.97", "gap_at_Γ_eV": {"r²SCAN+rVV10": 5.54, "PBE0-D3(BJ)": 7.28}}, "top": {"distances_Å": {"M–X": 2.18, "M–Y": 1.82, "Y–H": 1.07, "X–H": 1.39}, "Bader_charges": {"M": 3.08, "X": -1.54, "Y": -1.3, "H": 0.66}, "gap_at_Γ_eV": {"r²SCAN+rVV10": 5.55, "PBE0-D3(BJ)": 7.27}}, "products": {"distances_Å": {"M–X": 3.52, "M–Y": 1.63, "Y–H": 1.61, "X–H": 0.98}, "Bader_charges": {"M": 3.14, "X": -1.49, "Y": -1.4, "H": 0.67}, "Y's_neighbours_Å": "C 1.45, Si 1.63", "gap_at_Γ_eV": {"r²SCAN+rVV10": 5.69, "PBE0-D3(BJ)": 7.42}}, "atoms_about_M_at_the_top_Å": "Si(M) 0.00 0.00 0.00; O -1.59 -0.27 -0.31; O 0.37 -1.23 1.03; O(Y) 0.53 -0.70 -1.59; C -0.21 1.60 1.05; H(H) 1.37 -0.05 -1.60; O(X) 1.92 0.80 -0.65; C 1.05 -2.08 -1.63; Si -0.53 -1.71 2.30; H 0.34 -2.73 -1.13; Si 1.39 1.79 2.05; H 2.02 -2.10 -1.12; O 2.52 0.63 1.77; Si 3.25 0.64 0.29; H 1.16 -2.34 -2.68; O 0.21 1.67 -3.71; O 4.20 -0.64 -0.09", "rates": {"25 °C": {"log10_prefactor_per_s": 13.3, "log10_rate_once_there_per_s": 8.8, "log10_rate_at_1_bar_per_s": 8.8, "its_range_over_the_methods": [3.6, 8.8], "free_energy_of_reaction_eV": -1.21}, "400 °C": {"log10_prefactor_per_s": 12.7, "log10_rate_once_there_per_s": 10.8, "log10_rate_at_1_bar_per_s": 6.5, "its_range_over_the_methods": [3.7, 6.5], "free_energy_of_reaction_eV": -0.57}, "900 °C": {"log10_prefactor_per_s": 12.5, "log10_rate_once_there_per_s": 11.4, "log10_rate_at_1_bar_per_s": 5.6, "its_range_over_the_methods": [4.0, 5.6], "free_energy_of_reaction_eV": 0.24}}}}, {"cell": 1, "atoms_M_and_X": [25, 83], "chosen_for": "being typical", "outcome": "The path has one saddle. The barrier counts from another minimum of the molecule's, which lies 0.19 eV under the path's start.", "over_the_free_gas_and_the_bare_film_eV": {"before the top": {"r²SCAN+rVV10": -0.68, "r²SCAN": -0.28, "rev-vdW-DF2": -0.58, "PBE0-D3(BJ)": -0.59}, "top": {"r²SCAN+rVV10": 1.33, "r²SCAN": 1.75, "rev-vdW-DF2": 1.38, "PBE0-D3(BJ)": 1.43}, "products": {"r²SCAN+rVV10": 0.76, "r²SCAN": 1.18, "rev-vdW-DF2": 0.86, "PBE0-D3(BJ)": 0.84}}, "barrier_eV": {"r²SCAN+rVV10": 2.01, "r²SCAN": 2.03, "rev-vdW-DF2": 1.96, "PBE0-D3(BJ)": 2.02}, "r²SCAN+rVV10": {"zero-point_energies_to_add_eV": {"before the top": 0.06, "top": -0.01, "products": 0.1}, "top's_imaginary_wavenumber_with_the_rest_of_the_film_held_per_cm": 716, "bare_film": {"M's_neighbours_Å": "O 1.61, O 1.63, O 1.64, O 1.65", "X's_neighbours_Å": "Si 1.63, Si 1.63", "angles_at_X_from_M_degrees": [134], "distances_Å": {"M–X": 1.63}, "Bader_charges": {"M": 3.26, "X": -1.63}, "gap_at_Γ_eV": {"r²SCAN+rVV10": 5.45, "PBE0-D3(BJ)": 7.16}}, "before the top": {"distances_Å": {"M–X": 1.63, "M–Y": 6.52, "Y–H": 0.97, "X–H": 6.77}, "Bader_charges": {"M": 3.26, "X": -1.63, "Y": -1.18, "H": 0.63}, "Y's_neighbours_Å": "H 0.97, C 1.43", "gap_at_Γ_eV": {"r²SCAN+rVV10": 4.61, "PBE0-D3(BJ)": 6.58}}, "top": {"distances_Å": {"M–X": 1.97, "M–Y": 1.78, "Y–H": 1.27, "X–H": 1.16}, "Bader_charges": {"M": 3.25, "X": -1.53, "Y": -1.31, "H": 0.64}, "gap_at_Γ_eV": {"r²SCAN+rVV10": 5.47, "PBE0-D3(BJ)": 7.2}}, "products": {"distances_Å": {"M–X": 2.16, "M–Y": 1.65, "Y–H": 2.5, "X–H": 0.98}, "Bader_charges": {"M": 3.26, "X": -1.5, "Y": -1.39, "H": 0.68}, "Y's_neighbours_Å": "C 1.44, Si 1.65", "gap_at_Γ_eV": {"r²SCAN+rVV10": 4.92, "PBE0-D3(BJ)": 6.86}}, "atoms_about_M_at_the_top_Å": "Si(M) 0.00 0.00 0.00; O -1.40 0.06 -0.87; O 0.93 -0.93 -1.02; O 0.28 1.63 0.16; O(Y) -0.78 -1.05 1.20; O(X) 1.27 -0.27 1.48; H(H) 0.38 -0.98 1.71; C -1.86 -0.50 2.01; H -1.81 0.59 2.04; Si -2.34 -1.17 -1.29; Si 1.51 0.66 2.80; H -2.81 -0.79 1.57; O 3.30 -1.16 -0.07; H -1.77 -0.92 3.01; O 0.09 1.20 3.44; C 2.14 2.38 2.28; O 1.98 -2.78 2.42; O -2.41 -3.53 0.97; C 2.06 -0.49 4.16; O -0.96 -3.24 3.25", "rates": {"25 °C": {"log10_prefactor_per_s": 12.9, "log10_rate_once_there_per_s": -21.0, "log10_rate_at_1_bar_per_s": -21.0, "its_range_over_the_methods": [-26.0, -20.3], "free_energy_of_reaction_eV": 1.41}, "400 °C": {"log10_prefactor_per_s": 12.1, "log10_rate_once_there_per_s": -3.0, "log10_rate_at_1_bar_per_s": -6.5, "its_range_over_the_methods": [-9.6, -6.5], "free_energy_of_reaction_eV": 2.13}, "900 °C": {"log10_prefactor_per_s": 11.8, "log10_rate_once_there_per_s": 3.2, "log10_rate_at_1_bar_per_s": -2.0, "its_range_over_the_methods": [-3.8, -2.0], "free_energy_of_reaction_eV": 3.03}}}}, {"cell": 1, "atoms_M_and_X": [39, 77], "chosen_for": "being typical", "outcome": "The path has one saddle. The barrier counts from another minimum of the molecule's, which lies 0.16 eV under the path's start. The products' lowest form is 0.09 eV under the path's own end.", "over_the_free_gas_and_the_bare_film_eV": {"before the top": {"r²SCAN+rVV10": -0.66, "r²SCAN": -0.27, "rev-vdW-DF2": -0.59, "PBE0-D3(BJ)": -0.59}, "top": {"r²SCAN+rVV10": 1.69, "r²SCAN": 2.11, "rev-vdW-DF2": 1.71, "PBE0-D3(BJ)": 1.8}, "products": {"r²SCAN+rVV10": 0.62, "r²SCAN": 1.02, "rev-vdW-DF2": 0.77, "PBE0-D3(BJ)": 0.67}}, "barrier_eV": {"r²SCAN+rVV10": 2.35, "r²SCAN": 2.38, "rev-vdW-DF2": 2.3, "PBE0-D3(BJ)": 2.39}, "r²SCAN+rVV10": {"zero-point_energies_to_add_eV": {"before the top": 0.05, "top": -0.02, "products": 0.09}, "top's_imaginary_wavenumber_with_the_rest_of_the_film_held_per_cm": 631, "bare_film": {"M's_neighbours_Å": "O 1.62, O 1.63, O 1.66, C 1.88", "X's_neighbours_Å": "Si 1.64, Si 1.66", "angles_at_X_from_M_degrees": [129], "distances_Å": {"M–X": 1.66}, "Bader_charges": {"M": 3.14, "X": -1.63}, "gap_at_Γ_eV": {"r²SCAN+rVV10": 5.45, "PBE0-D3(BJ)": 7.16}}, "before the top": {"distances_Å": {"M–X": 1.65, "M–Y": 4.28, "Y–H": 0.97, "X–H": 3.49}, "Bader_charges": {"M": 3.14, "X": -1.63, "Y": -1.19, "H": 0.62}, "Y's_neighbours_Å": "H 0.97, C 1.43", "gap_at_Γ_eV": {"r²SCAN+rVV10": 4.97, "PBE0-D3(BJ)": 6.94}}, "top": {"distances_Å": {"M–X": 2.01, "M–Y": 1.83, "Y–H": 1.26, "X–H": 1.13}, "Bader_charges": {"M": 3.11, "X": -1.54, "Y": -1.32, "H": 0.65}, "gap_at_Γ_eV": {"r²SCAN+rVV10": 5.48, "PBE0-D3(BJ)": 7.22}}, "products": {"distances_Å": {"M–X": 2.77, "M–Y": 1.6, "Y–H": 3.27, "X–H": 0.97}, "Bader_charges": {"M": 3.16, "X": -1.48, "Y": -1.43, "H": 0.66}, "Y's_neighbours_Å": "C 1.42, Si 1.60", "gap_at_Γ_eV": {"r²SCAN+rVV10": 5.47, "PBE0-D3(BJ)": 7.24}}, "atoms_about_M_at_the_top_Å": "Si(M) 0.00 0.00 0.00; O -1.63 0.06 0.00; O 0.18 -0.63 -1.55; O(Y) 0.17 1.35 1.22; C 0.58 -1.49 1.03; H(H) 0.41 1.95 0.14; O(X) 0.77 1.64 -0.88; Si 0.69 -0.13 -3.00; C 1.15 2.13 1.96; Si 2.28 1.63 -1.51; H 1.93 2.51 1.29; H 1.61 1.54 2.75; O 2.13 0.61 -2.76; O 3.49 1.18 -0.55; O -1.82 1.84 2.77; H 0.60 2.97 2.40; O 2.63 3.12 -1.97", "rates": {"25 °C": {"log10_prefactor_per_s": 12.5, "log10_rate_once_there_per_s": -27.3, "log10_rate_at_1_bar_per_s": -27.3, "its_range_over_the_methods": [-32.2, -26.5], "free_energy_of_reaction_eV": 1.25}, "400 °C": {"log10_prefactor_per_s": 11.6, "log10_rate_once_there_per_s": -6.0, "log10_rate_at_1_bar_per_s": -9.3, "its_range_over_the_methods": [-12.4, -9.3], "free_energy_of_reaction_eV": 1.96}, "900 °C": {"log10_prefactor_per_s": 11.3, "log10_rate_once_there_per_s": 1.2, "log10_rate_at_1_bar_per_s": -3.7, "its_range_over_the_methods": [-5.5, -3.7], "free_energy_of_reaction_eV": 2.84}}}}, {"cell": 3, "atoms_M_and_X": [2, 70], "chosen_for": "a low top", "outcome": "The path has one saddle. The barrier counts from another minimum of the molecule's, which lies 0.48 eV under the path's start. The molecule rests on another atom than M, and the barrier includes its move from there, where it may split more easily.", "over_the_free_gas_and_the_bare_film_eV": {"before the top": {"r²SCAN+rVV10": -1.14, "r²SCAN": -0.81, "rev-vdW-DF2": -1.06, "PBE0-D3(BJ)": -1.05}, "top": {"r²SCAN+rVV10": -0.43, "r²SCAN": -0.12, "rev-vdW-DF2": -0.29, "PBE0-D3(BJ)": -0.41}, "products": {"r²SCAN+rVV10": -1.73, "r²SCAN": -1.43, "rev-vdW-DF2": -1.34, "PBE0-D3(BJ)": -1.82}}, "barrier_eV": {"r²SCAN+rVV10": 0.71, "r²SCAN": 0.69, "rev-vdW-DF2": 0.77, "PBE0-D3(BJ)": 0.64}, "r²SCAN+rVV10": {"zero-point_energies_to_add_eV": {"before the top": 0.08, "top": -0.03, "products": 0.07}, "top's_imaginary_wavenumber_with_the_rest_of_the_film_held_per_cm": 496, "bare_film": {"M's_neighbours_Å": "O 1.62, O 1.64, O 1.67, O 1.67", "X's_neighbours_Å": "Si 1.67, Si 1.67", "angles_at_X_from_M_degrees": [133], "distances_Å": {"M–X": 1.67}, "Bader_charges": {"M": 3.26, "X": -1.61}, "gap_at_Γ_eV": {"r²SCAN+rVV10": 5.06, "PBE0-D3(BJ)": 6.71}}, "before the top": {"distances_Å": {"M–X": 1.67, "M–Y": 5.55, "Y–H": 0.98, "X–H": 5.52}, "Bader_charges": {"M": 3.25, "X": -1.61, "Y": -1.29, "H": 0.67}, "Y's_neighbours_Å": "H 0.98, C 1.46, Si 1.89", "other_bonds_changed": {"made": {"Si–O(Y)": 1}}, "gap_at_Γ_eV": {"r²SCAN+rVV10": 4.62, "PBE0-D3(BJ)": 6.27}}, "top": {"distances_Å": {"M–X": 2.07, "M–Y": 1.75, "Y–H": 1.08, "X–H": 1.39}, "Bader_charges": {"M": 3.26, "X": -1.52, "Y": -1.35, "H": 0.67}, "gap_at_Γ_eV": {"r²SCAN+rVV10": 5.1, "PBE0-D3(BJ)": 6.8}}, "products": {"distances_Å": {"M–X": 3.21, "M–Y": 1.62, "Y–H": 1.71, "X–H": 0.98}, "Bader_charges": {"M": 3.26, "X": -1.48, "Y": -1.4, "H": 0.68}, "Y's_neighbours_Å": "C 1.44, Si 1.62", "gap_at_Γ_eV": {"r²SCAN+rVV10": 5.16, "PBE0-D3(BJ)": 6.87}}, "atoms_about_M_at_the_top_Å": "Si(M) 0.00 0.00 0.00; O 0.15 -1.23 1.06; O -1.43 -0.08 -0.81; O -0.23 1.26 1.11; O(Y) 1.17 0.97 -0.87; O(X) 1.07 -1.17 -1.33; H(H) 1.46 0.15 -1.50; Si -2.52 1.08 -1.11; C 1.55 2.37 -0.93; H 0.66 2.98 -1.09; Si 2.36 -2.11 -1.01; H 2.05 2.64 0.00; O 2.75 -1.84 0.54; H 2.23 2.46 -1.78; O 2.11 -3.70 -1.14; O 3.65 -1.72 -1.94", "rates": {"25 °C": {"log10_prefactor_per_s": 14.7, "log10_rate_once_there_per_s": 2.7, "log10_rate_at_1_bar_per_s": 2.7, "its_range_over_the_methods": [1.6, 3.9], "free_energy_of_reaction_eV": -1.16}, "400 °C": {"log10_prefactor_per_s": 13.8, "log10_rate_once_there_per_s": 8.5, "log10_rate_at_1_bar_per_s": 7.8, "its_range_over_the_methods": [5.6, 7.8], "free_energy_of_reaction_eV": -0.55}, "900 °C": {"log10_prefactor_per_s": 13.5, "log10_rate_once_there_per_s": 10.5, "log10_rate_at_1_bar_per_s": 6.8, "its_range_over_the_methods": [5.4, 6.8], "free_energy_of_reaction_eV": 0.22}}}}, {"cell": 3, "atoms_M_and_X": [2, 91], "chosen_for": "a low top", "outcome": "The path has one saddle. The barrier counts from another minimum of the molecule's, which lies 0.27 eV under the path's start. The molecule rests on another atom than M, and the barrier includes its move from there, where it may split more easily.", "over_the_free_gas_and_the_bare_film_eV": {"before the top": {"r²SCAN+rVV10": -1.14, "r²SCAN": -0.81, "rev-vdW-DF2": -1.06, "PBE0-D3(BJ)": -1.05}, "top": {"r²SCAN+rVV10": -0.49, "r²SCAN": -0.19, "rev-vdW-DF2": -0.35, "PBE0-D3(BJ)": -0.47}, "products": {"r²SCAN+rVV10": -1.32, "r²SCAN": -1.03, "rev-vdW-DF2": -1.07, "PBE0-D3(BJ)": -1.35}}, "barrier_eV": {"r²SCAN+rVV10": 0.66, "r²SCAN": 0.62, "rev-vdW-DF2": 0.71, "PBE0-D3(BJ)": 0.59}, "r²SCAN+rVV10": {"zero-point_energies_to_add_eV": {"before the top": 0.08, "top": 0.01, "products": 0.06}, "top's_imaginary_wavenumber_with_the_rest_of_the_film_held_per_cm": 99, "bare_film": {"M's_neighbours_Å": "O 1.62, O 1.64, O 1.67, O 1.67", "X's_neighbours_Å": "Si 1.67, Si 1.67", "angles_at_X_from_M_degrees": [158], "distances_Å": {"M–X": 1.67}, "Bader_charges": {"M": 3.26, "X": -1.63}, "gap_at_Γ_eV": {"r²SCAN+rVV10": 5.06, "PBE0-D3(BJ)": 6.71}}, "before the top": {"distances_Å": {"M–X": 1.67, "M–Y": 5.55, "Y–H": 0.98, "X–H": 5.39}, "Bader_charges": {"M": 3.25, "X": -1.63, "Y": -1.3, "H": 0.68}, "Y's_neighbours_Å": "H 0.98, C 1.46, Si 1.88", "other_bonds_changed": {"made": {"Si–O(Y)": 1}}, "gap_at_Γ_eV": {"r²SCAN+rVV10": 4.62, "PBE0-D3(BJ)": 6.27}}, "top": {"distances_Å": {"M–X": 2.15, "M–Y": 1.77, "Y–H": 1.03, "X–H": 1.5}, "Bader_charges": {"M": 3.25, "X": -1.56, "Y": -1.33, "H": 0.68}, "gap_at_Γ_eV": {"r²SCAN+rVV10": 5.0, "PBE0-D3(BJ)": 6.71}}, "products": {"distances_Å": {"M–X": 2.85, "M–Y": 1.65, "Y–H": 1.51, "X–H": 1.0}, "Bader_charges": {"M": 3.26, "X": -1.52, "Y": -1.38, "H": 0.68}, "Y's_neighbours_Å": "C 1.44, Si 1.65", "gap_at_Γ_eV": {"r²SCAN+rVV10": 5.07, "PBE0-D3(BJ)": 6.8}}, "atoms_about_M_at_the_top_Å": "Si(M) 0.00 0.00 0.00; O 0.00 -0.94 1.32; O -1.48 0.20 -0.66; O 0.90 -0.97 -1.04; O(Y) 1.01 1.39 -0.42; H(H) 0.59 2.05 0.25; O(X) -0.31 1.63 1.37; C 1.35 1.83 -1.78; Si 2.26 -1.81 -0.73; H 0.44 1.89 -2.38; H 2.04 1.10 -2.20; O -1.73 2.78 -0.81; H 1.81 2.80 -1.68; Si -0.75 2.84 2.31; O 0.18 4.20 2.08; C -2.53 3.50 1.90; C -0.52 2.41 4.14", "rates": {"25 °C": {"log10_prefactor_per_s": 13.9, "log10_rate_once_there_per_s": 2.8, "log10_rate_at_1_bar_per_s": 2.8, "its_range_over_the_methods": [1.9, 4.0], "free_energy_of_reaction_eV": -0.76}, "400 °C": {"log10_prefactor_per_s": 13.3, "log10_rate_once_there_per_s": 8.4, "log10_rate_at_1_bar_per_s": 7.8, "its_range_over_the_methods": [5.7, 7.8], "free_energy_of_reaction_eV": -0.14}, "900 °C": {"log10_prefactor_per_s": 13.2, "log10_rate_once_there_per_s": 10.3, "log10_rate_at_1_bar_per_s": 6.6, "its_range_over_the_methods": [5.4, 6.6], "free_energy_of_reaction_eV": 0.64}}}}, {"cell": 3, "atoms_M_and_X": [34, 87], "chosen_for": "being typical", "outcome": "The path has one saddle. The barrier counts from another minimum of the molecule's, which lies 0.46 eV under the path's start. The molecule rests on another atom than M, and the barrier includes its move from there, where it may split more easily.", "over_the_free_gas_and_the_bare_film_eV": {"before the top": {"r²SCAN+rVV10": -0.98, "r²SCAN": -0.68, "rev-vdW-DF2": -0.92, "PBE0-D3(BJ)": -0.93}, "top": {"r²SCAN+rVV10": 1.85, "r²SCAN": 2.24, "rev-vdW-DF2": 2.08, "PBE0-D3(BJ)": 1.82}, "products": {"r²SCAN+rVV10": 0.43, "r²SCAN": 0.8, "rev-vdW-DF2": 0.95, "PBE0-D3(BJ)": 0.27}}, "barrier_eV": {"r²SCAN+rVV10": 2.83, "r²SCAN": 2.92, "rev-vdW-DF2": 3.01, "PBE0-D3(BJ)": 2.75}, "r²SCAN+rVV10": {"zero-point_energies_to_add_eV": {"before the top": 0.08, "top": 0.01, "products": 0.16}, "top's_imaginary_wavenumber_with_the_rest_of_the_film_held_per_cm": 489, "bare_film": {"M's_neighbours_Å": "O 1.62, O 1.63, O 1.67, C 1.98", "X's_neighbours_Å": "Si 1.67, Si 1.69", "angles_at_X_from_M_degrees": [131], "distances_Å": {"M–X": 1.67}, "Bader_charges": {"M": 3.09, "X": -1.62}, "gap_at_Γ_eV": {"r²SCAN+rVV10": 5.06, "PBE0-D3(BJ)": 6.71}}, "before the top": {"distances_Å": {"M–X": 1.67, "M–Y": 8.47, "Y–H": 0.97, "X–H": 7.94}, "Bader_charges": {"M": 3.09, "X": -1.62, "Y": -1.27, "H": 0.67}, "Y's_neighbours_Å": "H 0.97, C 1.45, Si 1.94", "other_bonds_changed": {"made": {"Si–O(Y)": 1}}, "gap_at_Γ_eV": {"r²SCAN+rVV10": 5.05, "PBE0-D3(BJ)": 6.73}}, "top": {"distances_Å": {"M–X": 2.04, "M–Y": 1.86, "Y–H": 1.22, "X–H": 1.14}, "Bader_charges": {"M": 3.11, "X": -1.53, "Y": -1.34, "H": 0.65}, "gap_at_Γ_eV": {"r²SCAN+rVV10": 5.05, "PBE0-D3(BJ)": 6.73}}, "products": {"distances_Å": {"M–X": 3.85, "M–Y": 1.63, "Y–H": 1.7, "X–H": 0.97}, "Bader_charges": {"M": 3.13, "X": -1.48, "Y": -1.41, "H": 0.67}, "Y's_neighbours_Å": "C 1.42, Si 1.63", "gap_at_Γ_eV": {"r²SCAN+rVV10": 5.0, "PBE0-D3(BJ)": 6.62}}, "atoms_about_M_at_the_top_Å": "Si(M) 0.00 0.00 0.00; O 0.17 0.74 -1.45; O 0.30 -1.57 -0.46; O(Y) -1.01 1.01 1.19; C 1.65 0.48 0.96; O(X) -1.96 -0.59 0.01; H(H) -1.87 0.25 0.78; O 0.71 -1.43 2.40; Si 1.52 2.30 0.98; Si 1.55 0.91 -2.32; O 0.72 2.88 -0.30; O -1.86 2.48 -0.93; C -1.77 2.16 1.70; Si -2.65 -2.02 0.44; C -1.32 -2.90 1.36; O 0.70 2.74 2.30; H -1.36 3.11 1.37; H -2.80 2.05 1.41; O -1.65 -0.68 3.35; O -2.71 -0.74 -2.64; H -1.74 2.14 2.78; O -4.03 1.30 0.10; O -3.78 -1.92 1.63; C -3.55 -2.81 -1.02", "rates": {"25 °C": {"log10_prefactor_per_s": 13.0, "log10_rate_once_there_per_s": -34.9, "log10_rate_at_1_bar_per_s": -34.9, "its_range_over_the_methods": [-37.8, -33.6], "free_energy_of_reaction_eV": 1.16}, "400 °C": {"log10_prefactor_per_s": 12.1, "log10_rate_once_there_per_s": -9.1, "log10_rate_at_1_bar_per_s": -10.9, "its_range_over_the_methods": [-13.9, -10.7], "free_energy_of_reaction_eV": 1.92}, "900 °C": {"log10_prefactor_per_s": 11.9, "log10_rate_once_there_per_s": -0.3, "log10_rate_at_1_bar_per_s": -4.8, "its_range_over_the_methods": [-6.5, -4.7], "free_energy_of_reaction_eV": 2.89}}}}], "run_times": ["r²SCAN+rVV10 relaxation of the film alone, in VASP, 3 runs (116 atoms): 166 to 203 s each on 16 vCPUs (Intel Xeon).", "a search for the reaction's paths with the learned potential PET-MAD and D3(BJ), 3 runs (122 atoms): 5,799 to 5,949 s each on 8 vCPUs (AMD EPYC).", "r²SCAN+rVV10 search for the saddle and its two sides, in VASP, with the learned potential PET-MAD choosing the steps, 6 runs (122 atoms): 1,551 to 2,753 s each on 16 vCPUs (AMD EPYC, Intel Xeon).", "r²SCAN+rVV10 relaxation of the products, in VASP, with the learned potential PET-MAD choosing the steps, 6 runs (122 atoms): 188 to 318 s each on 16 vCPUs (AMD EPYC, Intel Xeon).", "r²SCAN+rVV10 relaxation of the film once the gas is taken out, in VASP, with the learned potential PET-MAD choosing the steps, 6 runs (116 atoms): 281 to 838 s each on 16 vCPUs (AMD EPYC, Intel Xeon).", "a search for the molecule's other poses with the learned potential PET-MAD and D3(BJ), 6 runs (122 atoms): 108 to 142 s each on 4 vCPUs (AMD EPYC, Intel Xeon).", "single points in r²SCAN+rVV10, then rev-vdW-DF2, then r²SCAN, then PBE0-D3(BJ), in VASP, 21 runs (6 to 122 atoms): 226 to 2,011 s each on 16 vCPUs (AMD EPYC, Intel Xeon).", "r²SCAN+rVV10 vibrations of the reacting atoms, by finite differences, in VASP, 24 runs (116 to 122 atoms): 709 to 3,538 s each on 16 vCPUs (AMD EPYC, Intel Xeon).", "r²SCAN+rVV10 single points with no spin, opposed spins and as a triplet, in VASP, 12 runs (122 atoms): 498 to 929 s each on 16 vCPUs (AMD EPYC, Intel Xeon).", "r²SCAN+rVV10 relaxation of the intact molecule, in VASP, with the learned potential PET-MAD choosing the steps, 2 runs (122 atoms): 110 to 134 s each on 16 vCPUs (AMD EPYC).", "r²SCAN+rVV10 relaxation and vibrations of the free gas, in VASP (6 atoms): 964 s on 16 vCPUs (AMD EPYC)."]}